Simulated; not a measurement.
{"formula": "Sc4AgAl3", "space_group": "Pmmm", "property": "relaxed structure and formation energy", "method": {"name": "r²SCAN", "program": "dft", "known_error": "On alloys and other crystals with few anions or none in our tests, it missed measured formation enthalpies by 0.05 eV per atom and volumes by 1.5% on average. Its competing phases and elements may have used one too. Put on one zero, their energies agreed within 0.13 meV per atom in nine of ten, but about one magnetic run in fifty ended in another state."}, "notes": ["A learned potential took the relaxation's first steps, and DFT finished it. No distortion of lower symmetry was looked for, except any that an order of spins or orbitals brings, so the crystal may be unstable against one.", "The hull is built from a list of measured and predicted phases of these elements, in the same method. Most of those were relaxed by a learned potential and then loosely by DFT, which in a few left the potential's cell as it was.", "In our tests the cohesive energies of 22 transition metals missed by 0.4 eV per atom on average, and a compound carries its elements' errors in proportion.", "The states at the Fermi level are averaged over about 0.1 eV.", "A label such as Sc1 counts that element's sites, in the structure's order.", "The formation energy is relative to hcp Sc (ferromagnetic in r²SCAN, unlike the real metal; the moments lower it by about 40 meV per atom), fcc Ag and fcc Al."], "structure": {"cell": {"a": 3.405, "b": 4.783, "c": 9.588}, "sites": [["Sc", "1a", 0, 0, 0], ["Sc", "1c", 0, 0, 0.5], ["Sc", "2r", 0, 0.5, 0.2508], ["Ag", "1f", 0.5, 0.5, 0], ["Al", "1h", 0.5, 0.5, 0.5], ["Al", "2s", 0.5, 0, 0.2508]], "relaxed_in": "r²SCAN", "before_relaxation": {"source": "a calculated one from the Alexandria database", "space_group": "Pmmm", "cell": {"a": 3.391, "b": 4.811, "c": 9.64}, "sites": [["Sc", "1a", 0, 0, 0], ["Sc", "1c", 0, 0, 0.5], ["Sc", "2r", 0, 0.5, 0.252], ["Ag", "1f", 0.5, 0.5, 0], ["Al", "1h", 0.5, 0.5, 0.5], ["Al", "2s", 0.5, 0, 0.2501]]}}, "values": {"formation_energy_eV_per_atom": -0.417, "energy_above_hull_meV_per_atom": 10, "cohesive_energy_eV_per_atom": 4.14, "band_gap_eV": 0.0, "states_at_fermi_level_per_eV_per_atom": 0.66, "unenhanced_sommerfeld_coefficient_mJ_per_K2_per_mol_of_atoms": 1.55, "density_g_per_cm3": 3.92, "volume_Å3_per_atom": 19.52, "magnetic_order": "none", "dimensions_of_bonding": 3, "is_polar": false, "nearest_neighbours_Å": {"Sc–Al": 2.93, "Sc–Ag": 2.94}, "neighbours": {"Sc1": "4 Ag at 2.94 Å, 4 Al at 2.95 Å and 6 Sc (4 at 3.39 and 2 at 3.41 Å)", "Sc2": "8 Al (4 at 2.93 and 4 at 2.94 Å) and 6 Sc (4 at 3.38 and 2 at 3.41 Å)", "Sc3": "6 Al (2 at 2.93 and 4 at 2.94 Å), 2 Ag at 2.95 Å and 6 Sc (2 at 3.38, 2 at 3.39 and 2 at 3.41 Å)", "Ag": "8 Sc (4 at 2.94 and 4 at 2.95 Å), 4 Al at 3.39 Å and 2 Ag at 3.41 Å", "Al1": "8 Sc (4 at 2.93 and 4 at 2.94 Å) [cube]", "Al2": "8 Sc (2 at 2.93, 4 at 2.94 and 2 at 2.95 Å), 4 Al (2 at 3.38 and 2 at 3.41 Å) and 2 Ag at 3.39 Å"}, "lowest_mixture_of_other_formulas": [{"formula": "ScAl", "space_group": "Pbam", "share_of_atoms": 0.625, "formation_energy_eV_per_atom": -0.479, "structure_is_from": "OQMD"}, {"formula": "Sc3Ag2Al", "space_group": "Cmmm", "share_of_atoms": 0.375, "formation_energy_eV_per_atom": -0.342, "structure_is_by_analogy": true}], "energy_above_that_mixture_meV_per_atom": 10}, "notes_on_the_results": {"notes": ["Another structure of this formula, one built by analogy with a form of Sc₄ReAl₃, in space group I4/mmm, lies 1 meV per atom below the crystal, which counts as a tie, and has nearly the same volume.", "The relaxed crystal is itself among the listed phases, one from Alexandria.", "No lower state came from starting with parallel or opposed spins."]}, "run_times": {"relaxation_and_ground_state": ["The learned potential PET-MAD, first guess at the structure, which DFT may not use (8 atoms): 13 s on 4 vCPUs (AMD EPYC).", "r²SCAN single point, 15 runs: from 9 s (8 atoms, 200 k-points, light settings) to 60 s (16 atoms, 108 k-points, spin-polarised, light settings) on 4 vCPUs (Intel Xeon), summing to 6.0 min.", "r²SCAN relaxation (8 atoms, 240 k-points, 4 steps): 7 s on 16 vCPUs (AMD EPYC).", "r²SCAN single point with band energies (8 atoms, 288 k-points, bands at 255 k-points): 7 s on 16 vCPUs (AMD EPYC).", "Together these used 29 vCPU-minutes."]}}